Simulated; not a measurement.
{"formula": "RbAsBr4", "space_group": "Cmcm", "property": "effective masses", "method": {"name": "r²SCAN+rVV10 without spin–orbit coupling or phonons, as the bare bands' conductivity masses, averaged over each edge's carriers at 300 K", "program": "The DFT code and BoltzTraP2 26.3.1", "known_error": "In our tests against HSE06 with spin–orbit coupling, r²SCAN's mean masses were 8% off for the electrons of 12 semiconductors and 13% off for the holes of nine, which were mostly too light."}, "notes": ["The layers lie in the ac plane.", "A carrier's mass is the harmonic mean over directions.", "The distance to the next band is the least at one k-point, among the states within 0.1 eV of the edge.", "Coordinates of k are in the reciprocal axes of the conventional cell."], "caution": "The crystal's structure or ground state is in some doubt; see the notes after the results.", "values": {"electron_mass_mₑ": 0.16, "electron_masses_by_direction_mₑ": {"along a": 0.054, "along c": 2.0, "along b": 18}, "electron_mass_within_layers_mₑ": 0.1, "electron_density_of_states_mass_mₑ": 1.1, "effective_density_of_conduction_states_at_300_K_per_cm3": 2.8e+19, "conduction_bottom_at": "zone-boundary point k = (0.5, 0.5, 0)", "distance_to_the_next_conduction_band_eV": 0.18, "hole_mass_mₑ": 0.31, "hole_masses_by_direction_mₑ": {"along a": 0.11, "along c": 1.1, "along b": 11}, "hole_mass_within_layers_mₑ": 0.21, "hole_density_of_states_mass_mₑ": 1.9, "effective_density_of_valence_states_at_300_K_per_cm3": 6.6e+19, "valence_top_at": "near k = (0.5, 0.39, 0.26)", "distance_to_the_next_valence_band_eV": 0.18}, "structure": {"cell": {"a": 5.27, "b": 20.567, "c": 7.46}, "sites": [["Rb", "4c", 0, 0.4128, 0.25], ["As", "4c", 0, 0.1072, 0.25], ["Br", "4a", 0, 0, 0], ["Br", "4c", 0, 0.591, 0.25], ["Br", "8f", 0, 0.1844, 0.0036]], "relaxed_in": "r²SCAN+rVV10", "starting_structure": "a calculated one from the Alexandria database"}, "ground_state": {"method": "r²SCAN+rVV10", "program": "dft", "energy_above_hull_meV_per_atom": 54, "magnetic_order": "none"}, "notes_on_the_results": {"notes": ["The remaining notes are on the crystal's structure and ground state.", "At its size, the gap in r²SCAN+rVV10 is typically 20 to 40% too narrow, by our tests, and can be under half the real one."]}, "run_times": {"this_property": ["r²SCAN+rVV10 single point with band energies, 6 runs (12 atoms, 36 k-points): from 7 s (bands at 34 k-points) to 28 s (bands at 320 k-points) on 16 vCPUs, summing to 96 s.", "r²SCAN+rVV10 single point with band energies (12 atoms, 36 k-points, bands at 1 k-point): 18 s on 4 vCPUs (Intel Xeon).", "BoltzTraP2, band interpolation and Boltzmann transport (12 atoms, 4 bands, 575 irreducible k-points): 10 s on 4 vCPUs (AMD EPYC).", "Together these used 27 vCPU-minutes."]}}